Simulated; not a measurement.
{"formula": "YAlS3", "space_group": "R-3", "property": "band gap", "method": {"name": "HSE06, without phonons or spin–orbit coupling, but for the values that name the coupling", "program": "dft", "known_error": "In our tests on 150 semiconductors to which it gave 1 to 4 eV, HSE06 missed the measured gap by 0.3 eV on average, and was up to about 1 eV too narrow in ionic ones."}, "notes": ["HSE06's band edges were sought on its k-mesh, at points where the ground state's bands lie at or near their edges, and where its own levels pointed to a narrower gap. So a place that symmetry doesn't fix is usually taken from those bands, and is only rough.", "Coordinates of k are in the reciprocal axes of the conventional cell."], "caution": "The crystal's structure or ground state is in some doubt; see the notes after the results.", "values": {"band_gap_eV": 2.97, "gap_type": "indirect", "valence_top_at": "Γ", "conduction_bottom_at": "near k = (0.69, −0.32, 0.17)", "least_direct_gap_eV": 3.19, "least_direct_gap_at": "near k = (0.32, 0.29, 0.49)", "band_gap_with_spin_orbit_eV": 2.96}, "structure": {"cell": {"a": 6.448, "c": 17.597}, "sites": [["Y", "6c", 0, 0, 0.1453], ["Al", "6c", 0, 0, 0.3419], ["S", "18f", 0.0137, 0.3778, 0.9236]], "relaxed_in": "r²SCAN", "starting_structure": "a calculated one from the Alexandria database"}, "ground_state": {"method": "r²SCAN", "program": "dft", "energy_above_hull_meV_per_atom": 108, "band_gap_eV": 2.43, "magnetic_order": "none"}, "notes_on_the_results": {"notes": ["The gap with spin–orbit coupling is HSE06's, less the 0.01 eV that the coupling takes from the gap in r²SCAN on this structure.", "The remaining notes are on the crystal's structure and ground state.", "Another structure of this formula, one from Alexandria in space group Ama2, lies 70 meV per atom below the crystal."]}, "run_times": {"this_property": ["HSE06 single point with band energies (10 atoms, 50 k-points, bands at 5 k-points): 14 s on 16 vCPUs (Intel Xeon).", "r²SCAN+SOC single point with band energies (10 atoms, 50 k-points, with a search for the band edges over many further k-points): 5 s on 16 vCPUs (AMD EPYC).", "Together these used 5.1 vCPU-minutes.", "Of these, the runs added for a study of the band edges with spin–orbit coupling (methods run: r²SCAN+SOC) used 80 vCPU-seconds.", "A calculation may also rest on runs that weren't added for it."]}}